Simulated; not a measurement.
{"fragment": "Al(C2H5)Cl", "formula": "AlC2H5Cl", "face": "CoAl(110)", "about": "Part of a network of reactions for the thermal atomic layer deposition of CoAl on itself. The slab was cut from the crystal at rev-vdW-DF2's lattice (a = 2.839 Å), and is 6.2 Å thick, with its lowest 50% of atoms held and Al and Co outermost. It's the face that NiAl and RhAl have lowest in rev-vdW-DF2, and its surface energy is 5% above that of CoAl's own lowest, (210), at the middle of the film's range of chemical potentials. In rev-vdW-DF2's tests of this slab with Cl, CO and an adatom, a finer k-mesh than the energies' moved an energy of adsorption by up to 0.02 eV (0.8%), a wider cell (where the site was the same) by 0.006 eV (0.3%), and more held layers by 0.04 eV (1.9%), where the percentages are of those energies' mean size. The clean slab has no moment in rev-vdW-DF2, but r²SCAN+rVV10 has a magnetic state that is 41 meV an atom lower, which isn't used.", "method": "Plane-wave PAW DFT. rev-vdW-DF2 made the structures and vibrations, from starts that learned potentials proposed, and r²SCAN+rVV10, optB88-vdW and RPBE are single points on those structures. optB88-vdW is close kin to rev-vdW-DF2, so their agreement shows little, and RPBE has no dispersion, so it binds large fragments too weakly. A star marks what is adsorbed. Each fragment is alone in its cell on a clean face, where a film that grows is crowded and rough. Energies are electronic, with no zero-point energy unless they say so. The slab is Al32Co32, with its lowest 32 atoms held, in a cell of 0.91 nm² by 25 Å, with a dipole correction. Its k-mesh is 2×2 shifted for structures and 3×3 shifted for energies, which are extrapolated from a Gaussian smearing of 0.2 eV. Each energy had a search for lower electronic states. rev-vdW-DF2's also tested for a magnet, and the other methods have spin only where it found one. Free molecules and solids were relaxed in rev-vdW-DF2 too, in cells and meshes of their own, and each method has one cutoff for them and the slab. Atoms count as bonded within 1.22 times the sum of their covalent radii plus 0.1 Å, and hollows of different stacking aren't told apart. Wavenumbers are with the slab held still, so by the reduced mass the stretch of a bond to one of its atoms is too low, by up to about half where that atom is much the lighter.", "search": "The learned potential PET-MAD relaxed 112 starts, which were made by docking it at random sites. It then tried 64 changes to the lowest. Another learned potential relaxed 144 more starts. DFT relaxed 5 of the proposed structures.", "known_errors": ["Against 9 binding energies of H, O and small molecules on Ru, Rh and Ir, derived from measurements, the mean absolute error was 0.33 eV (29% of the mean size) in rev-vdW-DF2, 0.49 (43%) in r²SCAN+rVV10, 0.33 (29%) in optB88-vdW and 0.29 (25%) in RPBE. In rev-vdW-DF2, all of them were too strong. RPBE's error is mostly that of NH₃ and two alkanes, which it binds too weakly or not at all. In rev-vdW-DF2, 7 differences between them of over 0.2 eV (0.61 on average) were 25% off, and 100% had the right sign. So rev-vdW-DF2 missed our pass mark (0.2 eV and 25%, with differences under 50% off and 85% right in sign). Trends between faces are barely tested. No measured case had a halogen, a precursor or a large ligand, or was on Mo or a compound.", "In all 26 whole reactions that were checked against tabulated enthalpies (of metal halides, carbonyls and RuO₄), all four methods put the way from the gaseous precursor to the film too far uphill, by a mean 1.6 to 1.9 eV a molecule (47% to 57% of the mean size). Their spread doesn't show this error, and how it's shared among the steps is unknown.", "A random 75 early fragments were searched again, about three times as hard and from another seed. In rev-vdW-DF2 that found a state over 0.1 eV lower (3% of a mean formation energy) in 6 of them, by at most 0.8 eV. The larger ones among them had had about 50 to 65 starts on PET-MAD, where later ones have 112."], "first_starts_that_became_something_else_on_PET-MAD": {"Al(C2H5)* + Cl*": 27, "AlCl* + C2H5*": 1}, "formation_energy_eV": {"reaction": "Al(solid) + 2 CH4(g) + HCl(g) → Al(C2H5)Cl* + 2 H2(g)", "rev-vdW-DF2": -1.49, "r²SCAN+rVV10": -1.59, "optB88-vdW": -1.65, "RPBE": -0.52, "range": "1.13 eV, 86% of their mean size (0.16 eV without RPBE)", "signs": "agree"}, "in_rev-vdW-DF2": {"bonded": "Al to 2 Al and 1 Co; Cl to 1 Co", "bonds_to_the_slab_Å": {"Al1–Co(s)": [2.26], "Al1–Al(s)": [3.01, 3.04], "Cl9–Co(s)": [2.41]}, "own_bonds_Å": {"Al1–C2": 1.97, "C2–H3": 1.1, "C2–H4": 1.11, "C2–C5": 1.53, "C5–H6": 1.1, "C5–H7": 1.1, "C5–H8": 1.1, "Al1–Cl9": 2.29}, "bader_charge_e": 0.51, "bader_charges_e": {"Al1": 1.94, "C2": -0.66, "H3": -0.0, "H4": -0.0, "C5": 0.03, "H6": -0.01, "H7": -0.02, "H8": -0.02, "Cl9": -0.75}, "work_function_eV": {"clean": 5.0, "with_it": 4.74}, "d_band_centre_of_the_bonded_atoms_when_clean_eV": -0.72, "largest_move_of_a_slab_atom_Å": 0.15, "wavenumbers_cm-1": "15 46 57 60 78 136 163 212 227 266 346 572 600 891 926 988 1151 1206 1363 1388 1433 1448 2910 2912 2951 2970 2978", "poses_and_their_eV_above_it_on_the_structures_mesh": [["Al to 2 Al and 1 Co; Cl to 1 Co", 0.0], ["Al to 2 Al and 1 Co; Cl to 1 Co", 0.05], ["Al to 2 Al and 2 Co; Cl to 1 Al", 0.12]], "structure_Å": "Al1 0.00 0.00 2.00; C2 0.45 0.76 3.76; H3 -0.45 0.73 4.39; H4 1.17 0.07 4.23; C5 1.03 2.18 3.70; H6 1.35 2.54 4.69; H7 0.29 2.91 3.32; H8 1.90 2.25 3.03; Cl9 -1.24 -1.89 2.35; Al(s) -2.11 0.51 -0.07; Al(s) 1.23 -1.85 -0.07; Co(s) 0.36 0.46 -0.18; Co(s) -1.28 -1.86 -0.05"}, "run_times": ["a search for a fragment's poses with the learned potential PET-MAD (73 atoms): 400 s on 16 vCPUs (AMD EPYC).", "relaxations with a learned potential, and not DFT (73 atoms): 32 s on one shared H100.", "rev-vdW-DF2 relaxation of a slab, 6 runs (64 to 73 atoms): 17 to 572 s each on 16 vCPUs (AMD EPYC, Intel Xeon).", "rev-vdW-DF2 single point on a slab, with a search for lower electronic states, 3 runs (64 to 73 atoms): 11 to 545 s each on 16 vCPUs (AMD EPYC, Intel Xeon).", "r²SCAN+rVV10 single point on a slab, with a search for lower electronic states, 2 runs (64 to 73 atoms): 66 to 84 s each on 16 vCPUs (AMD EPYC).", "optB88-vdW single point on a slab, with a search for lower electronic states, 2 runs (64 to 73 atoms): 23 to 33 s each on 16 vCPUs (AMD EPYC).", "RPBE single point on a slab, with a search for lower electronic states, 2 runs (64 to 73 atoms): 18 to 31 s each on 16 vCPUs (AMD EPYC, Intel Xeon).", "rev-vdW-DF2 force constants of an adsorbate by finite differences in the DFT code, 2 runs (73 atoms): 254 to 334 s each on 16 vCPUs (AMD EPYC)."]}